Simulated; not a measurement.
{"formula": "BaSi7P10", "space_group": "P1", "property": "point defect", "of": {"defect": "P on Si's site", "site": ["Si", "1a", 0.6651, 0.3833, 0.1722]}, "method": {"name": "DD-RSH-CAM supercell at one k-point, with the atoms held where r²SCAN left them after a search in PBEsol, and corrected for its size", "program": "VASP 6.6.1, with our DFT code for the band gap and the permittivities, and pydefect 0.10.1 for the correction", "known_error": "This sort of defect wasn't checked systematically, but donors' levels deeper than 0.1 eV were 0.4 eV from measured ones on average, and anion vacancies' 0.2 eV."}, "notes": ["Only the nearest neighbours are listed, so longer bonds may be left out."], "caution": "Some of these results are doubtful; see the notes after them.", "structure": {"cell": {"a": 6.218, "b": 8.157, "c": 8.203, "alpha": 106.8, "beta": 98.75, "gamma": 105.32}, "sites": [["Ba", "1a", -0.002, 0.0011, 0.0004], ["Si", "1a", 0.0407, 0.825, 0.4482], ["Si", "1a", 0.2354, 0.586, 0.0878], ["Si", "1a", 0.4145, 0.2986, 0.7394], ["Si", "1a", 0.4861, 0.6427, 0.5236], ["Si", "1a", 0.5692, 0.0114, 0.3634], ["Si", "1a", 0.6651, 0.3833, 0.1722], ["Si", "1a", 0.9463, 0.4645, 0.6196], ["P", "1a", 0.1008, 0.3566, 0.8182], ["P", "1a", 0.2087, 0.7265, 0.6459], ["P", "1a", 0.2784, 0.092, 0.4575], ["P", "1a", 0.3527, 0.4327, 0.2535], ["P", "1a", 0.4493, 0.8453, 0.0837], ["P", "1a", 0.5436, 0.1678, 0.9136], ["P", "1a", 0.6659, 0.554, 0.7262], ["P", "1a", 0.7554, 0.9069, 0.5576], ["P", "1a", 0.8352, 0.255, 0.3486], ["P", "1a", 0.9178, 0.6393, 0.1659]], "relaxed_in": "r²SCAN", "starting_structure": "a calculated one from the Open Quantum Materials Database"}, "values": {"host_band_gap_eV": 1.38, "stable_charges": [1, 0, -1], "transition_levels": [{"charges": "+1/0", "above_valence_band_eV": null, "below_conduction_band_eV": null}, {"charges": "0/-1", "above_valence_band_eV": null, "below_conduction_band_eV": null}]}, "ground_state": {"method": "r²SCAN", "program": "our DFT code", "energy_above_hull_meV_per_atom": 0, "magnetic_order": "none"}, "notes_on_the_results": {"notes": ["Charges from +1 to −1 were calculated, in a supercell of 54 atoms whose images lie 9.6 Å apart. There, at one mean-value k-point, away from Γ, VASP relaxed 13 defect structures with PBEsol, and then, with r²SCAN, the best at each charge that the defect held. A relaxation stops, often at its first step in the second functional, once it is predicted to gain under 4 meV more in the first or 8 meV in the second, and that gain is counted. One that runs out of steps may have up to 50 meV left. The size correction (after Kumagai and Oba) uses a static permittivity of 13.2 to 14.4 by axis. Of three sites it is on the one that is lowest at a charge of +1, by 0.09 and 0.25 eV in PBEsol. Its other charges were started only there, and on another site its levels may differ. Of the seven sites that Si has, only three were calculated.", "VASP then ran DD-RSH-CAM on three of the defect's structures and on the perfect cell, with the atoms held. Those are the states that were stable in r²SCAN or might become so, and the hybrid hasn't tested any other charge. The valence-band top is the perfect cell's highest level, moved by r²SCAN's step from its k-point to the true top, and the gap of 1.4 eV is DD-RSH-CAM's by our DFT code. DD-RSH-CAM's share of exact exchange falls from 100% at short range to 10% at long range, which is the inverse of the crystal's electronic permittivity, and is half way between at 0.4 Å.", "A carrier is widely spread in the hybrid. In so small a cell its exchange with itself and the size correction then make its level too deep, so that isn't settled.", "As the Fermi level rises through the gap, the defect's charge goes from +1 to 0, then −1. (+1/0) isn't settled, and came out 1.14 eV above the valence-band top and 0.24 eV below the conduction-band bottom. (0/−1) isn't settled, and came out 1.22 eV above the valence-band top and 0.17 eV below the conduction-band bottom.", "Counting from the valence-band top, the study from r²SCAN's energies, in HSE06's gap of 1.4 eV, has (+1/−1) at 1.19 eV. That puts (+1/−1) 0.19 eV below HSE06's conduction-band bottom.", "At a charge of +1, it has 4 P at 2.14 to 2.26 Å, where Si had 4 P at 2.19 to 2.30 Å. At a charge of 0, with one unpaired electron and 61% of the atoms' spin on three P, it has 4 P at 2.15 to 2.32 Å, where Si had 4 P at 2.19 to 2.30 Å. At a charge of −1, it has 4 P at 2.17 to 2.45 Å, where Si had 4 P at 2.19 to 2.30 Å, and lies 0.3 Å off the site.", "At a charge of 0 a carrier has a wide orbital, which in so small a cell gains up to 0.18 eV too much by exchange with itself, so it may be bound that much less.", "The remaining notes are on the crystal's structure and ground state.", "At its size, the gap in r²SCAN is typically 20 to 40% too narrow, by our tests, and can be under half the real one."]}, "run_times": {"this_property": ["Our DFT code, r²SCAN DFPT permittivity and Born charges with their ground state (18 atoms, 80 k-points, further k-points of its own for the field's response): 85 s on 16 vCPUs (AMD EPYC).", "Our DFT code, RPA@r²SCAN dielectric matrix at one q-point with its ground state (18 atoms, 2 k-points, 1,553 empty bands, 150 eV screening cutoff): 39 s on 16 vCPUs (AMD EPYC).", "Our DFT code, DD-RSH-CAM single point (18 atoms, 45 k-points): 3.4 min on 32 vCPUs (AMD EPYC).", "Our DFT code, DD-RSH-CAM's screened stand-in single point with band energies (18 atoms, 45 k-points, bands at 5 k-points): 4.2 min on 32 vCPUs (AMD EPYC).", "Our DFT code, r²SCAN single point (18 atoms, 36 k-points): 16 s on 4 vCPUs (AMD EPYC).", "Our DFT code, HSE06 single point with band energies (18 atoms, 45 k-points, bands at 5 k-points): 11 min on 32 vCPUs (AMD EPYC).", "Our DFT code, r²SCAN single point with band energies (18 atoms, 60 k-points, bands at 4 k-points): 9 s on 16 vCPUs (AMD EPYC).", "Our DFT code, r²SCAN DFPT Γ-point phonons, permittivity and Born charges with their ground state (18 atoms, 80 k-points, further k-points of its own for the field's response): 3.5 min on 16 vCPUs (AMD EPYC).", "pydefect, finite-size charge corrections, 14 runs: 1 to 4 s each on 4 vCPUs, summing to 34 s.", "Its runs, timed or not, include those on the perfect crystal, and the semilocal search for the defect's structures."]}}